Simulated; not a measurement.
{"formula": "Ba3Sb2O6", "space_group": "P-1", "property": "relaxed structure and formation energy", "method": {"name": "r²SCAN", "program": "dft", "known_error": "On oxides and halides in our tests, it missed measured formation enthalpies by 0.07 eV per atom and volumes by 1% on average. Its competing phases and elements may have used any of our builds. Put on one zero, their energies agreed within 0.13 meV per atom in nine of ten, but about one magnetic run in fifty ended in another state."}, "notes": ["A learned potential took the relaxation's first steps, and DFT finished it. No distortion of lower symmetry was looked for, except any that an order of spins or orbitals brings, so the crystal may be unstable against one.", "The values with spin–orbit coupling rest on a further run, with no atom moved. All the others leave it out.", "The hull is built from a list of measured and predicted phases of these elements, in the same method. Most of those were relaxed by a learned potential and then loosely by DFT, which in a few left the potential's cell as it was.", "A label such as Ba1 counts that element's sites, in the structure's order.", "The formation energy is relative to bcc Ba, rhombohedral Sb and O₂ molecules.", "Our list of phases has no other structure of this formula, so none was compared.", "The gap in r²SCAN is typically 20 to 30% too narrow, by our tests."], "structure": {"cell": {"a": 6.166, "b": 9.799, "c": 12.159, "alpha": 105.02, "beta": 90.39, "gamma": 107.98}, "sites": [["Ba", "1a", 0, 0, 0], ["Ba", "2i", 0.1498, 0.2753, 0.7886], ["Ba", "2i", 0.2201, 0.3971, 0.2041], ["Ba", "2i", 0.3893, 0.7895, 0.4392], ["Ba", "2i", 0.4866, 0.966, 0.7996], ["Sb", "2i", 0.0453, 0.0986, 0.3777], ["Sb", "2i", 0.2387, 0.4956, 0.583], ["Sb", "2i", 0.3167, 0.6644, 0.9936], ["O", "2i", 0.0102, 0.5654, 0.3223], ["O", "2i", 0.0276, 0.1108, 0.22], ["O", "2i", 0.0664, 0.7487, 0.012], ["O", "2i", 0.2056, 0.9514, 0.3455], ["O", "2i", 0.2663, 0.0384, 0.6386], ["O", "2i", 0.3776, 0.7082, 0.6556], ["O", "2i", 0.3907, 0.68, 0.1516], ["O", "2i", 0.4353, 0.4184, 0.6584], ["O", "2i", 0.4365, 0.1616, 0.0205]], "relaxed_in": "r²SCAN", "before_relaxation": {"source": "a measured one from the Crystallography Open Database", "space_group": "P-1", "cell": {"a": 6.152, "b": 9.786, "c": 12.154, "alpha": 105.17, "beta": 90.29, "gamma": 108.05}, "sites": [["Ba", "1a", 0, 0, 0], ["Ba", "2i", 0.1444, 0.2742, 0.7885], ["Ba", "2i", 0.2177, 0.3952, 0.2051], ["Ba", "2i", 0.3915, 0.7915, 0.4402], ["Ba", "2i", 0.4872, 0.9668, 0.8009], ["Sb", "2i", 0.0465, 0.1006, 0.3774], ["Sb", "2i", 0.2427, 0.4964, 0.5847], ["Sb", "2i", 0.3194, 0.6638, 0.9937], ["O", "2i", 0.019, 0.571, 0.3259], ["O", "2i", 0.032, 0.107, 0.2197], ["O", "2i", 0.076, 0.756, 0.011], ["O", "2i", 0.211, 0.956, 0.3513], ["O", "2i", 0.265, 0.036, 0.6408], ["O", "2i", 0.372, 0.707, 0.661], ["O", "2i", 0.378, 0.68, 0.151], ["O", "2i", 0.4337, 0.4177, 0.6589], ["O", "2i", 0.437, 0.166, 0.023]]}}, "values": {"formation_energy_eV_per_atom": -2.399, "energy_above_hull_meV_per_atom": 0, "cohesive_energy_eV_per_atom": 4.97, "band_gap_eV": 3.17, "gap_is_direct": false, "least_direct_gap_eV": 3.22, "density_g_per_cm3": 5.57, "volume_Å3_per_atom": 20.36, "magnetic_order": "none", "formation_energy_with_spin_orbit_eV_per_atom": -2.394, "band_gap_with_spin_orbit_eV": 3.17, "least_direct_gap_with_spin_orbit_eV": 3.22, "dimensions_of_bonding": 3, "is_polar": false, "nearest_neighbours_Å": {"Sb–O": 1.93, "Ba–O": 2.56}, "neighbours": {"Ba1": "6 O (2 at 2.60, 2 at 2.64 and 2 at 2.66 Å) [BaO₆ octahedron, angles 83 to 97°]", "Ba2": "6 O at 2.69 to 2.84 Å [2 more O at 3.55 to 3.57 Å]", "Ba3": "7 O (5 at 2.57 to 2.92 and 2 at 3.37 to 3.54 Å) [1 more O at 4.03 Å]", "Ba4": "8 O at 2.62 to 3.48 Å", "Ba5": "8 O at 2.56 to 3.30 Å [1 more O at 3.53 Å]", "Sb1, Sb2 and Sb3": "3 O at 1.93 to 1.96 Å [SbO₃ trigonal pyramid]", "O1, O3 and O8": "1 Sb at 1.95 to 1.96 Å and 3 Ba at 2.57 to 2.92 Å", "O2": "1 Sb at 1.96 Å and 4 Ba at 2.60 to 3.30 Å", "O4, O5 and O9": "1 Sb at 1.95 Å and 4 Ba (3 at 2.63 to 2.95 and 1 at 3.24 to 3.48 Å)", "O6": "1 Sb at 1.95 Å and 3 Ba (1 at 2.56, 1 at 2.93 and 1 at 3.54 Å)", "O7": "1 Sb at 1.93 Å and 3 Ba (1 at 2.79, 1 at 2.89 and 1 at 3.20 Å)"}, "shortest_distances_of_other_pairs_Å": {"Ba–Sb": 3.52, "Sb–Sb": 3.59, "Ba–Ba": 3.79}, "lowest_mixture_of_other_formulas": [{"formula": "Ba2Sb2O5", "space_group": "Pnma", "share_of_atoms": 0.818, "formation_energy_eV_per_atom": -2.276, "structure_is_from": "the Materials Project"}, {"formula": "BaO", "space_group": "Fm-3m", "share_of_atoms": 0.182, "formation_energy_eV_per_atom": -2.759, "structure_is_from": "the Materials Project"}], "energy_above_that_mixture_meV_per_atom": -35}, "measured": ["Measured at an unlisted temperature: a = 6.152 Å, b = 9.786 Å, c = 12.154 Å, α = 105.17°, β = 90.29° and γ = 108.05° (Zeitschrift für Naturforschung B 59, 509, 2004; COD 7222747). The relaxed volume is 0.5% larger. In the measured cell, the relaxed fractional coordinates put every atom within 0.09 Å of its measured place.", "Measured: volume 20.26 Å³/atom (diffraction)."], "notes_on_the_results": {"notes": ["Through its 6 to 8 O, each Ba shares faces with 1 to 5 Ba, edges with 1 to 4 Ba and 0 to 3 Sb, and corners with 2 to 6 Ba and 2 to 8 Sb. Through its 3 O, Sb1 shares edges with 3 Ba, and corners with 6 Ba. Through its 3 O, Sb2 shares edges with 2 Ba, and corners with 5 Ba. Through its 3 O, Sb3 shares an edge with 1 Ba, and corners with 9 Ba.", "The relaxed crystal is itself among the listed phases, one from the Materials Project, and the Materials Project or the COD lists a sample in its space group.", "No moments survive from a start with parallel spins.", "The band gap is indirect, from the zone-boundary point k = (0, 0, 0.5) to a point near k = (0.29, 0.27, 0.03). The least direct gap lies at Γ. Here k is in the reciprocal axes of the conventional cell."]}, "run_times": {"relaxation_and_ground_state": ["The learned potential PET-MAD, first guess at the structure, which DFT may not use (33 atoms): 16 s on 4 vCPUs (AMD EPYC).", "r²SCAN single point, 3 runs (33 atoms): from 13 s (12 k-points) to 1.8 min (72 k-points) on 4 vCPUs, summing to 2.5 min.", "r²SCAN relaxation (33 atoms, 18 k-points, 7 steps): 38 s on 4 vCPUs (AMD EPYC 9R45).", "r²SCAN single point with band energies, 2 runs (33 atoms, 18 k-points): 45 s (bands at 54 k-points) and 86 s (bands at 44 k-points) on 4 vCPUs.", "r²SCAN+SOC single point with band energies (33 atoms, 12 k-points, bands at 13 k-points): 87 s on 16 vCPUs (Intel Xeon).", "Together these used 45 vCPU-minutes."]}}